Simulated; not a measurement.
{"formula": "VAsO2Br", "space_group": "P2_1/m", "property": "Bader charges", "method": {"name": "r²SCAN+U (U = 1 eV on V), with Bader's analysis of the density", "program": "our DFT code", "known_error": "In our tests on over 100 crystals, our DFT code's and VASP's mean charges of an element differed by 0.01 e in the median, and by about 0.3 e at most, in perchlorates, where our DFT code's match a calculation with all the electrons."}, "notes": ["Sites are numbered by element in the order of the structure's list, and are given only where an element's atoms differ by 0.05 e or more.", "A Bader charge is not an oxidation state: in a salt it's usually smaller, and in an alloy it also counts how the atoms share the space.", "Our own script averages the atoms' charges, and gives any maximum of the density on a bond between two like atoms of a non-metal or metalloid to those atoms.", "The remaining notes are on the crystal's structure and ground state.", "In our tests on oxides, the gap in r²SCAN with a U missed measured ones by 0.5 eV on average, and was about as often too wide as too narrow.", "r²SCAN+U can choose the wrong magnetic order, or give one to a crystal that really has none."], "values": {"mean_charges_e": {"V": 1.47, "As": 1.77, "O": -1.28, "Br": -0.69}, "charges_of_unlike_sites_e": {"O1": -1.23, "O2": -1.33}, "mean_basin_volumes_Å3": {"V": 11.6, "As": 14.8, "O": 12.8, "Br": 30.1}}, "structure": {"cell": {"a": 6.218, "b": 3.791, "c": 7.213, "beta": 104.9}, "sites": [["V", "2e", 0.1977, 0.25, 0.4738], ["As", "2e", 0.138, 0.25, 0.9045], ["O", "2e", 0.9538, 0.25, 0.0721], ["O", "2e", 0.9689, 0.25, 0.6555], ["Br", "2e", 0.5446, 0.25, 0.3085]], "relaxed_in": "r²SCAN+U (U = 1 eV on V)", "starting_structure": "a calculated one from the Open Quantum Materials Database"}, "ground_state": {"method": "r²SCAN+U", "program": "our DFT code", "energy_above_hull_meV_per_atom": 241, "magnetic_order": "antiferromagnetic"}, "run_times": {"this_property": ["Our DFT code, r²SCAN+U single point with Bader charges (20 atoms, 120 k-points, spin-polarised): 31 s on 16 vCPUs (Intel Xeon)."]}}